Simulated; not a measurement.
{"formula": "DyCr2Si2", "space_group": "I4/mmm", "property": "surface energy and work function", "of": {"face": "(0 0 1)", "terminations": ["Dy, with Si at 1.19 Å beneath it as cut", "Si, with 2 Cr at 1.48 Å beneath it as cut"]}, "method": {"name": "r²SCAN on a slab", "program": "our DFT code", "known_error": "In our r²SCAN tests on four faces of Fe and Ni, work functions were 0.25 to 1.0 eV too low, and Fe's mean surface energy matched measurement; other magnets' are untested."}, "notes": ["The slab was started in the crystal's magnetic order, and no other was tried at the face.", "The surface stress is rough: in our test on one face of a metal, it went from 0.8 to 1.9 N/m with the mesh and the thickness.", "The moments are sizes, for each element's outermost atoms, however deep those lie. Each is within a sphere whose radius is about 0.4 of its atom's shortest bond, so a change in that bond at the face changes the value by that alone.", "The cut breaks 25.4 Dy–Cr (3.33 Å), 25.4 Dy–Si (3.05 Å) and 6.3 Si–Si (2.38 Å) bonds per nm², for the two new faces together.", "The slab's two sides differ, so its energy and stress are their means, and any pair of numbers is in the order of the terminations.", "The slab is bare and stoichiometric. A learned potential (PET-OMat) chose its cut and starting positions, from which r²SCAN relaxed it, with its middle held. A reconstruction may have been missed, and no other thickness was tried.", "The remaining notes are on the crystal's structure and ground state.", "Dy is calculated as trivalent, with its 4f electrons held in the core, so their moment and levels are left out. Its PAW file is pslibrary's, regenerated with an added f projector that was set by agreement with VASP.", "r²SCAN can give a metal moments that are too large, or that the real one lacks, and can choose the wrong order.", "r²SCAN's large moments on Cr made several metals' volumes over 5% too large in our tests."], "structure": {"cell": {"a": 3.971, "c": 10.689}, "sites": [["Dy", "2a", 0, 0, 0], ["Cr", "4d", 0, 0.5, 0.25], ["Si", "4e", 0, 0, 0.3888]], "relaxed_in": "r²SCAN", "starting_structure": "a calculated one from the Materials Project", "slab": {"atoms": 10, "thickness_A": 10.7, "surface_cell": {"a": 3.97, "b": 3.97, "gamma": 90.0}}}, "values": {"mean_surface_energy_J_per_m2": 2.12, "work_function_eV": [2.82, 4.88], "mean_tensile_surface_stress_averaged_over_directions_N_per_m": -0.5, "outer_atoms_move_out_from_slab_middle_A": [{"Dy": -0.34}, {"Si": -0.18}], "moment_within_spheres_of_topmost_atoms_μB": [{"Cr": 2.88}, {"Cr": 2.59}], "their_moment_within_spheres_in_the_crystal_μB": [{"Cr": 2.87}, {"Cr": 2.87}]}, "ground_state": {"method": "r²SCAN", "program": "our DFT code", "energy_above_hull_meV_per_atom": 0, "magnetic_order_without_4f_moments": "antiferromagnetic"}, "notes_on_the_results": {"notes": ["Another cut of this face gives 2.11 J/m²."]}, "run_times": {"this_property": ["The learned potential PET-OMat, first guess at the structure, which DFT may not use (5 atoms): 8 s on 4 vCPUs (Intel Xeon).", "The learned potential PET-OMat, screening and relaxations of candidate slabs, 3 runs (at most 96 atoms): from 33 s (1 face) to 2.2 min (12 faces) on 16 vCPUs (Intel Xeon), summing to 3.4 min.", "Our DFT code, r²SCAN relaxation in a fixed cell, 5 runs (spin-polarised, cell with vacuum): from 32 s (10 atoms, 100 k-points, 5 steps) to 3.6 min (30 atoms, 30 k-points, 6 steps) on 16 vCPUs (Intel Xeon), summing to 9.6 min.", "Our DFT code, r²SCAN single point, 9 runs (spin-polarised): from 37 s (10 atoms, 196 k-points, cell with vacuum) to 3.5 min (15 atoms, 196 k-points, cell with vacuum) on 16 vCPUs, summing to 15 min.", "Our DFT code, r²SCAN single point (5 atoms, 2,450 k-points, spin-polarised): 3.4 min on 4 vCPUs (Intel Xeon).", "Together these used 7.8 vCPU-hours.", "These runs were for 5 cuts of its faces together."]}}